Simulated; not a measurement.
{"formula": "Ce2HSe2F", "space_group": "P-6m2", "property": "Bader charges", "method": {"name": "r²SCAN, with Bader's analysis of the density", "program": "our DFT code", "known_error": "In our tests on over 100 crystals, our DFT code's and VASP's mean charges of an element differed by 0.01 e in the median, and by about 0.3 e at most, in perchlorates, where our DFT code's match a calculation with all the electrons."}, "notes": ["Sites are numbered by element in the order of the structure's list, and are given only where an element's atoms differ by 0.05 e or more.", "A Bader charge is not an oxidation state: in a salt it's usually smaller, and in an alloy it also counts how the atoms share the space.", "Our own script averages the atoms' charges, and gives any maximum of the density on a bond between two like atoms of a non-metal or metalloid to those atoms.", "The remaining notes are on the crystal's structure and ground state.", "r²SCAN leaves the 4f electron of trivalent Ce at the Fermi level, which can make an insulator a metal. A partly filled 4f shell has several states in r²SCAN, and a calculation can end in one that is up to 0.1 eV per atom above the lowest.", "Beside the open 4f shell of trivalent Ce, Eu or Yb, the gap in r²SCAN usually opens at the 4f levels, and was 4 to 8 times too narrow in our tests on five oxides.", "r²SCAN can choose the wrong magnetic order, or give one to a crystal that really has none."], "caution": "The crystal's structure or ground state is in some doubt; see the notes after the results.", "values": {"mean_charges_e": {"Ce": 1.93, "H": -0.6, "Se": -1.22, "F": -0.82}, "charges_of_unlike_sites_e": {"Ce1": 2.04, "Ce2": 1.82}, "mean_basin_volumes_Å3": {"Ce": 19.4, "H": 8.6, "Se": 30.3, "F": 11.5}}, "structure": {"cell": {"a": 4.132, "c": 8.084}, "sites": [["Ce", "1a", 0, 0, 0], ["Ce", "1d", "1/3", "2/3", 0.5], ["H", "1b", 0, 0, 0.5], ["Se", "2i", "2/3", "1/3", 0.2555], ["F", "1c", "1/3", "2/3", 0]], "relaxed_in": "r²SCAN", "starting_structure": "a calculated one from the Open Quantum Materials Database"}, "ground_state": {"method": "r²SCAN", "program": "our DFT code", "energy_above_hull_meV_per_atom": 6, "magnetic_order": "ferromagnetic", "kind_of_order_is_decided_in_this_method": false}, "notes_on_the_results": {"notes": ["The remaining notes are on the crystal's structure and ground state.", "Relaxing the crystal in its magnetic order failed or led to another order, so its structure is not its own minimum.", "A distortion to a lower symmetry shifts atoms by up to 0.03 Å, which is averaged out in the structure that is given."]}, "run_times": {"this_property": ["Our DFT code, r²SCAN single point with Bader charges (24 atoms, 180 k-points, spin-polarised): 6.4 min on 16 vCPUs (AMD EPYC)."]}}